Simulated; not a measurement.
{"formula": "BaAg2GeSe4", "space_group": "I222", "property": "dielectric response", "method": {"name": "r²SCAN perturbation theory for the field, and r²SCAN+rVV10 finite displacements for the vibrations, at 0 K", "program": "dft"}, "notes": ["In our tests on crystals that have gaps under 1.5 eV and no Pb or Bi, the electronic permittivity was up to 40% off.", "The indices and the reflectance, at normal incidence, hold well below the gap and above the vibrations, and the polarisability is by Clausius and Mossotti's relation. A single permittivity is a mean over directions, and the single index and the reflectance follow from the mean electronic permittivity. The principal indices are listed lowest first, and the birefringence is their spread.", "Tensors have x along a and y in the plane of a and b, and a Born tensor is that of the atom at its site's listed position, with a row for each direction of the field.", "The listed frequencies are harmonic, at Γ and transverse, with each degenerate set given once. Stability away from Γ wasn't calculated.", "The static permittivity is for a cell that keeps its shape, so it leaves out any part from a piezoelectric strain.", "The remaining notes are on the crystal's structure and ground state.", "r²SCAN+rVV10 puts Cu's and Ag's filled d levels too high, so such a compound's gap is typically 0.6 to 1.1 eV too narrow, and can close."], "caution": "Some of these results are doubtful; see the notes after them.", "values": {"static_permittivity": 12.2, "electronic_permittivity": 7.12, "ionic_permittivity": 5.04, "refractive_index": 2.67, "principal_refractive_indices": [2.529, 2.681, 2.787], "birefringence": 0.258, "reflectance_below_the_gap": 0.207, "electronic_polarisability_Å3_per_formula_unit": 33.8, "static_permittivity_tensor": [[11.8, 0, 0], [0, 14.3, 0], [0, 0, 10.4]], "electronic_permittivity_tensor": [[7.77, 0, 0], [0, 7.19, 0], [0, 0, 6.39]], "born_charges_e": [{"site": "Ag", "mean": 1.1, "tensor": [[1.34, -0.07, 0], [-0.18, 1.34, 0], [0, 0, 0.62]]}, {"site": "Ba", "mean": 2.8, "tensor": [[2.42, 0, 0], [0, 2.98, 0], [0, 0, 3.01]]}, {"site": "Ge", "mean": 2.66, "tensor": [[2.89, 0, 0], [0, 2.28, 0], [0, 0, 2.81]]}, {"site": "Se", "mean": -1.92, "tensor": [[-2.0, 0.53, 0.04], [0.3, -1.99, -0.2], [-0.07, -0.29, -1.77]]}], "infrared_active_frequencies_cm-1": [34, 41, 44, 52, 66, 86, 94, 108, 114, 124, 135, 149, 187, 193, 272, 273, 279], "permittivity_that_each_adds": [0.03, 0.1, 0.24, 0.35, 1.58, 0.03, 0.52, 0.44, 0.36, 0.05, 0.05, 0.37, 0.22, 0.12, 0.17, 0.23, 0.17], "other_optical_frequencies_cm-1": [55, 115, 146, 206], "highest_polar_longitudinal_frequency_cm-1": 289}, "structure": {"cell": {"a": 7.05, "b": 7.276, "c": 8.221}, "sites": [["Ag", "4i", 0, 0, 0.3148], ["Ba", "2b", 0.5, 0, 0], ["Ge", "2d", 0, 0.5, 0], ["Se", "8k", 0.1927, 0.3081, 0.8377]], "relaxed_in": "r²SCAN+rVV10", "starting_structure": "a measured one from the Crystallography Open Database"}, "ground_state": {"method": "r²SCAN+rVV10", "program": "dft", "energy_above_hull_meV_per_atom": 0, "magnetic_order": "none"}, "notes_on_the_results": {"notes": ["The least direct gap is only 0.39 eV in r²SCAN, whose gaps are usually too narrow, so the electronic permittivity and the figures that follow from it may be too large. In our tests r²SCAN's ε∞ was 7% above measurement in GaAs, but 29% in Cu₂O, whose band edge has d states.", "Of the 5.04 that the ions add to the mean permittivity, 1.58 comes from the vibration at 66 cm⁻¹ (kinetic energy 48% Ag, 31% Se and 16% Ba), 0.52 from that at 94 cm⁻¹ (52% Ba, 30% Se and 16% Ge) and 0.44 from that at 108 cm⁻¹ (56% Se and 38% Ba). The lowest vibration that adds 0.1 or more is at 44 cm⁻¹ (69% Ag, 15% Se and 15% Ba), and adds 0.24. The polar vibrations' mean frequency, weighted by what each adds and taken over inverse squares, is 77 cm⁻¹.", "The lowest optical vibration's kinetic energy is 40% Ba, 35% Se and 25% Ag, and the highest one's 58% Ge and 42% Se."], "on_the_method": {"known_error": "In our tests against measurements, in r²SCAN, electronic permittivities over 5, in transition metals' compounds, were typically 16% too high (12 crystals), and static ones under 20 in those compounds were 13% off (10, mostly measured at room temperature)."}}, "run_times": {"this_property": ["r²SCAN+rVV10 finite-difference Γ-point phonons with their ground state (8 atoms, 192 k-points): 1.7 min on 16 vCPUs (AMD EPYC).", "r²SCAN DFPT permittivity and Born charges with their ground state (8 atoms, 192 k-points, further k-points of its own for the field's response): 75 s on 16 vCPUs (AMD EPYC).", "Together these used 47 vCPU-minutes."]}}